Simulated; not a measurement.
{"formula": "La4GeSe3", "space_group": "I4/mmm", "property": "optical response and colour of a metal", "method": {"name": "r²SCAN+rVV10", "program": "dft", "known_error": "In our tests on 21 metals, its reflectance near 633 nm missed the measured one by 4 percentage points in the median, but by 19 to 28 in copper, TiN and AuAl₂, and in an earlier test by 38 in VN."}, "notes": ["The spectrum is that of independent particles, without local fields or spin–orbit coupling. The free electrons' damping isn't calculated, but taken as 0.1 eV. The transitions between bands are smeared by 0.1 eV, and their lifetimes, which would smooth peaks and dips, are left out.", "A reflectance is a flat surface's at normal incidence, and the colour is that of its mirror reflection in daylight. They and ε are means over polarisations. The film is free-standing and has that mean ε, and the sunlight is AM1.5G. The sphere is far smaller than the wavelength, and a value for a range is a mean over photon energy.", "r²SCAN+rVV10 misplaces the f levels of La, so the transitions from or to them are unreliable.", "The lowest plasmon is taken as the first energy at which ε₁ rises through zero with an ε₂ under 2, or under 5 if that zero is sharp. The strongest peak of energy loss can lie far higher. Over 8 eV ε₁ often grazes zero, so the plasmon can be many eV wide, and another zero could have counted. Its energy hasn't been tested against measurement."], "values": {"unscreened_plasma_energy_of_free_electrons_eV": 3.8, "least_unscreened_plasma_energy_over_polarisations_eV": 3.54, "polarisation_of_plasmon_and_onset": "none, as they are those of the mean ε", "lowest_plasmon_eV": 11.84, "interband_onset_eV": null, "reflectance_percent": {"450 nm": 27, "550 nm": 28, "633 nm": 28, "650 nm": 29}, "permittivity_at_633_nm": {"ε1": 3.0, "ε2": 6.4}, "interband_ε2": {"0.5 eV": 10, "0.75 eV": 5.9, "1 eV": 3.1, "1.25 eV": 4.3, "1.5 eV": 5.8, "2 eV": 6.0, "3 eV": 5.3, "5 eV": 7.8}, "colour_CIELAB": {"L*": 60, "a*": 0, "b*": 1, "C*": 2}, "sunlight_absorbed_by_an_opaque_piece_percent": 61, "daylight_through_a_10_nm_film_percent": 54, "width_of_hyperbolic_range_eV": 0.0, "absorption_of_a_small_sphere_in_water_um2_per_um3": {"400 to 700 nm": 19, "700 to 1350 nm": 16}, "mean_interband_ε2_from_800_to_2500_nm": 5.4}, "structure": {"cell": {"a": 6.123, "c": 12.289}, "sites": [["La", "4c", 0, 0.5, 0], ["La", "4e", 0, 0, 0.2456], ["Ge", "2a", 0, 0, 0], ["Se", "2b", 0, 0, 0.5], ["Se", "4d", 0, 0.5, 0.25]], "relaxed_in": "r²SCAN+rVV10", "starting_structure": "a calculated one from the Alexandria database"}, "ground_state": {"method": "r²SCAN+rVV10", "program": "dft", "energy_above_hull_meV_per_atom": 0, "magnetic_order": "none"}, "notes_on_the_results": {"notes": ["The free electrons' plasma energy is 3.80 eV (3.9 across c and 3.5 along c). The mean ε₁ first rises through zero at 1.24 eV, but with an ε₂ of 5.0 that is too damped to count as a plasmon. The lowest zero that is sharp, or has little loss, is the plasmon at 11.84 eV.", "Up to 8 eV, the mean ε₂ of the transitions between bands has local peaks of 6.7 at 1.8 eV and 10 at 5.4 eV. It is already over 1 at 0.3 eV, the lowest energy that is looked at, so no onset is given. A clear window, in which it stays under 1 just above the plasmon, is looked for only where the plasmon lies under 5 eV.", "At 633 nm, depending on the polarisation, it reflects 30% across c and 26% along c, a contrast of 4 points.", "Between 0.5 and 5 eV, a small sphere of it in water absorbs with its most prominent peak at 1.11 eV, where its cross-section for each volume is 27 μm² per μm³ and ε is −3.2 + 4.1i for the polarisation that absorbs most. The sphere's plasmon needs ε₁ near −3.5 and a small ε₂.", "From 5.51 eV to 5.68 eV, ε₁ is negative for one polarisation and positive for another, and that is the widest of several such stretches. But to count as hyperbolic it has to be larger in size than ε₂ in both, and no such range is 0.05 eV wide. Within that stretch it comes nearest at 5.60 eV, where ε is 0.89 + 9.5i across c and −0.68 + 8.1i along c."]}, "run_times": {"this_property": ["r²SCAN+rVV10 single point with independent-particle optics (8 atoms, 245 k-points, 111 empty bands): 31 min on 4 vCPUs (AMD EPYC)."]}}